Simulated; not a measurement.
{"conductor": "Co (hcp)", "space_group": "P6_3/mmc (194)", "shape": "a free-standing wire along [2-1-10]", "atoms_in_the_bare_cut's_repeat": "Co18", "nominal_diameter_nm_at_PBEsol's_lattice": 0.98, "series": ["The wires of Co (hcp) along [2-1-10]"], "about": "The ballistic conductance counts the channels that are open along the current, with the atoms at rest. It's the most that this perfect periodic structure could pass, with ideal contacts, and isn't a resistivity: a real line conducts far less once it's longer than a mean free path, and roughness can scatter its surface's states most.", "method": "Plane-wave PAW DFT in VASP, in PBEsol, r²SCAN and RPBE, at 450 eV, with the datasets Co, about 11 Å of vacuum and no dipole correction. The structure is PBEsol's, and in r²SCAN and RPBE it's scaled evenly to that method's own bulk volume, without being relaxed again. The self-consistent run, which gives the work function, has a Gaussian smearing of 0.06 eV, and k-points that span 60 Å or more. In its fixed potential we took the bands and their slopes at 78 k-points in PBEsol, on a mesh that is 3 times as fine near the Fermi level. Our own script then continued each level linearly across its cell of that mesh, found the chemical potential at 300 K, and averaged the number of open channels over the electrons' energies. The bulk's values are calculated likewise, along the same direction. The nominal diameter and cross-section are those of a cylinder that holds the conductor's atoms at the bulk's mean volume for an atom. The excess energy is at 0 K, over as much of the bulk crystal as its atoms make. 1 fΩ m² is 10⁻¹⁵ Ω m², and one quantum is 77.5 µS.", "structure_found_by": "Of the round cuts of about this diameter through the crystal, we took the one that breaks the fewest bonds for its girth, by a count of bonds and not by DFT. It keeps PBEsol's bulk lattice along its axis, in the shortest repeat. PBEsol relaxed all its atoms, both as cut and from a shaken start with no symmetry. The shaken one ended no lower, to within 7 meV, so PBEsol then relaxed the other. Longer repeats and other packings weren't searched, so it needn't be the lowest form, and a real wire might reconstruct or break up. PBEsol's relaxation has 0.1 eV of smearing, and k-points that span 40 Å or more. With those it also tried a start with parallel moments and one with mixed signs. As in the bulk, it was relaxed with moments, and the lowest state was kept. The other methods start from its moments. Each method's final run also started from larger moments, whose state is taken, with no further relaxation, if it's over 3 meV lower. PBEsol was also searched again with its final run's settings, from parallel and mixed moments, and the lowest settled state is taken if it's over 3 meV lower, in that method alone and with no further relaxation. Another magnetic order may be lower still.", "tests": "Our sums gave free electrons' exact conductance within 1% in one, two and three dimensions, but they can miscount at a node or a small gap, usually upwards, unless the mesh there is very fine. Several metals' bulk conductances are within about 1% of those that a second code, our DFT code, gave by another method, and CoSi's and CuAl2's within 3%. A finer mesh moved most tested bulks' by at most about 1%. In six wires, of Cu, Ru, Mo, NiAl, CoSi and NbAs, a cutoff of 600 eV, 5 Å more vacuum or denser k-points in the self-consistent run moved r²SCAN's conductance by at most 1.3%, its excess energy by 0.2% and its work function by 0.09 eV (2%). Two other settings matter more. ", "lab_check": "The conductance hasn't been checked against measurements. The work functions missed our check, on 24 clean faces of ten elements, in films of 1.5 nm or more, against Derry, Kern and Worth's recommended values (as arXiv:1902.07811 quotes them). On average r²SCAN's were 0.28 eV (5.9%) off, PBEsol's 0.20 eV (4.2%) and RPBE's 0.41 eV (8.7%), mostly too low, where our mark was 5%. Their changes between faces were 38 to 43% off, against a mark of 35%, though about 89% had the right sign.", "doubts": ["Some of these results are doubtful; see the notes after them."], "results": {"PBEsol": {"ballistic_conductance_along": {"[2-1-10]": {"in_quanta_of_2e2_over_h": 14.3, "per_area_of_the_cross_section_per_fOhm_m2": 1.46, "the_bulk's_per_fOhm_m2": 1.12, "over_the_bulk's": 1.31, "quanta_with_the_chemical_potential_shifted_by_eV": {"-0.2": 12.4, "-0.1": 14.0, "+0.1": 14.4, "+0.2": 14.1}, "percent_in_the_up_spin": 42, "conductivity_over_the_bulk's_if_all_states_had_one_lifetime": 1.3}}, "density_of_states_at_the_chemical_potential_per_eV_and_atom_of_the_conductor": 0.939, "the_bulk's_density_of_states": 0.832, "work_function_eV": 4.66, "excess_energy_eV_per_atom": 0.775, "excess_energy_per_nominal_surface_J_m2": 2.95, "moments_in_the_atoms'_spheres_muB": {"least": 1.5, "most": 1.78, "sum": 30.35}}, "r²SCAN": {"lengths_scaled_by": 1.0093, "ballistic_conductance_along": {"[2-1-10]": {"in_quanta_of_2e2_over_h": 13.5, "per_area_of_the_cross_section_per_fOhm_m2": 1.36, "the_bulk's_per_fOhm_m2": 1.06, "over_the_bulk's": 1.28, "quanta_with_the_chemical_potential_shifted_by_eV": {"-0.2": 12.4, "-0.1": 12.4, "+0.1": 13.5, "+0.2": 13.2}, "percent_in_the_up_spin": 45, "conductivity_over_the_bulk's_if_all_states_had_one_lifetime": 1.25}}, "density_of_states_at_the_chemical_potential_per_eV_and_atom_of_the_conductor": 0.892, "the_bulk's_density_of_states": 0.786, "work_function_eV": 4.47, "excess_energy_eV_per_atom": 0.705, "excess_energy_per_nominal_surface_J_m2": 2.64, "moments_in_the_atoms'_spheres_muB": {"least": 1.74, "most": 1.97, "sum": 33.73}}, "RPBE": {"lengths_scaled_by": 1.0247, "ballistic_conductance_along": {"[2-1-10]": {"in_quanta_of_2e2_over_h": 14.3, "per_area_of_the_cross_section_per_fOhm_m2": 1.4, "the_bulk's_per_fOhm_m2": 1.07, "over_the_bulk's": 1.31, "quanta_with_the_chemical_potential_shifted_by_eV": {"-0.2": 12.1, "-0.1": 13.4, "+0.1": 14.1, "+0.2": 14.1}, "percent_in_the_up_spin": 42, "conductivity_over_the_bulk's_if_all_states_had_one_lifetime": 1.27}}, "density_of_states_at_the_chemical_potential_per_eV_and_atom_of_the_conductor": 1.05, "the_bulk's_density_of_states": 0.903, "work_function_eV": 4.34, "excess_energy_eV_per_atom": 0.608, "excess_energy_per_nominal_surface_J_m2": 2.21, "moments_in_the_atoms'_spheres_muB": {"least": 1.6, "most": 1.83, "sum": 31.53}}}, "agreement_on_the_conductance_per_area": {"[2-1-10]": {"range_across_methods_as_percent_of_their_mean": 7, "it_is": "above the bulk's in every method"}}, "inside_the_wire": {"about": "In PBEsol. The shares of the conductance along [2-1-10] weigh each state by its projections on the atoms' spheres, which favour d orbitals.", "a_bond_joins_atoms_of_the_ideal_cut_within_A": 2.92, "percent_of_the_bulk's_bonds_lost": 22, "mean_change_in_a_bond's_length_percent": -1.4, "widest_distance_across_between_nuclei_A": 8.7, "percent_of_atoms_that_lost_a_bond": 67, "percent_of_the_conductance_on_those": 70}, "structure_in_PBEsol": {"repeat_A": [[2.454, 0.0, 0.0]], "currents'_directions": {"[2-1-10]": [1.0, 0.0, 0.0]}, "atoms_A": [["Co", 1.227, 4.678, 8.833], ["Co", 0.0, 6.82, 8.833], ["Co", 1.227, 6.119, 10.803], ["Co", 1.227, 6.119, 6.864], ["Co", 0.0, 4.001, 10.812], ["Co", 0.0, 4.001, 6.855], ["Co", 0.0, 2.563, 8.833], ["Co", 0.0, 8.193, 10.774], ["Co", 0.0, 8.193, 6.893], ["Co", 1.227, 8.856, 8.833], ["Co", 1.227, 4.726, 12.726], ["Co", 1.227, 4.726, 4.941], ["Co", 1.227, 1.94, 10.785], ["Co", 1.227, 1.94, 6.882], ["Co", 0.0, 6.803, 12.687], ["Co", 0.0, 6.803, 4.98], ["Co", 0.0, 2.66, 12.684], ["Co", 0.0, 2.66, 4.983]], "their_moments_muB": [1.51, 1.63, 1.59, 1.59, 1.63, 1.63, 1.63, 1.76, 1.76, 1.66, 1.66, 1.66, 1.74, 1.74, 1.77, 1.77, 1.73, 1.73]}, "notes_on_the_results": {"doubts": ["A start with moments didn't settle or gave no result, so a lower magnetic state may be missed.", "In PBEsol a start from larger moments didn't settle or gave no result."]}, "run_times": ["PBEsol relaxation of a bulk crystal, in VASP, 2 runs (2 atoms): 19 to 57 s each on 16 vCPUs (AMD EPYC).", "PBEsol bands of a bulk crystal, in VASP (2 atoms): 169 s on 16 vCPUs (AMD EPYC).", "r²SCAN relaxation of a bulk crystal, in VASP, 2 runs (2 atoms): 47 to 175 s each on 16 vCPUs (AMD EPYC).", "r²SCAN bands of a bulk crystal, in VASP (2 atoms): 511 s on 16 vCPUs (AMD EPYC).", "RPBE relaxation of a bulk crystal, in VASP, 2 runs (2 atoms): 31 to 58 s each on 16 vCPUs (AMD EPYC).", "RPBE bands of a bulk crystal, in VASP (2 atoms): 154 s on 16 vCPUs (AMD EPYC).", "PBEsol relaxation of a wire, in VASP, 3 runs (18 atoms): 225 to 820 s each on 32 vCPUs (Intel Xeon).", "PBEsol single point of a wire, in VASP, 5 runs (18 atoms): 224 to 4,719 s each on 32 vCPUs (AMD EPYC, Intel Xeon).", "PBEsol bands of a wire, in VASP (18 atoms): 1,581 s on 32 vCPUs (AMD EPYC).", "single point or bands in VASP, with no result: 6,382 s on 32 vCPUs (Intel Xeon).", "PBEsol single point of a bulk crystal, in VASP (2 atoms): 246 s on 16 vCPUs (AMD EPYC).", "r²SCAN bands of a wire, in VASP (18 atoms): 1,575 s on 32 vCPUs (AMD EPYC).", "r²SCAN single point of a wire, in VASP (18 atoms): 1,119 s on 32 vCPUs (AMD EPYC).", "r²SCAN single point of a bulk crystal, in VASP (2 atoms): 517 s on 16 vCPUs (AMD EPYC).", "RPBE bands of a wire, in VASP (18 atoms): 1,137 s on 32 vCPUs (AMD EPYC).", "RPBE single point of a wire, in VASP (18 atoms): 387 s on 32 vCPUs (Intel Xeon).", "RPBE single point of a bulk crystal, in VASP (2 atoms): 215 s on 16 vCPUs (Intel Xeon)."]}